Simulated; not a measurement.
{"material": "amorphous HfO₂", "defect": "Se in place of Hf", "method": "These results are calculated by density functional theory, in the hybrid HSE06 unless a key names another functional. The film is modelled by 6 periodic cells, with no surface, which were chosen from 12 for a low energy and a wide gap. First the learned potential PET-MAD-S 1.6 quenched them from the melt at about 70 K/ps, with springs to keep hot anions from pairing. r²SCAN then aged each by keeping whichever of over 100 local disturbances lowered it, and r²SCAN+rVV10 relaxed it to zero stress. Plain r²SCAN then relaxed its atoms once more. Each site is a random Hf atom of a cell. The film only relaxes about the defect, and isn't melted or annealed with it, so an impurity that was there during growth may be bonded otherwise. Our plane-wave PAW DFT code relaxed each charge at fixed volume and spin, first in r²SCAN (500 eV) from distorted starts and from the neighbouring charges' structures, and then in HSE06 (450 eV) from the best of those, at Γ. Spin–orbit coupling and zero-point motion are left out. Charged cells have Kumagai and Oba's correction, and vertical levels that of Gake et al., both in our own code, with the film's dielectric constants from perturbation theory in r²SCAN, at Γ in one to three of its cells.", "known_error": "In our tests, mostly on vacancies, H and main-group guests in oxides and nitrides, a site's thermodynamic level in HSE06 moved by 0.05 eV in VASP at the same structures (root mean square), by 0.2 in a cell four times as large, and by 0.2 with 60% more starts, which moved a mean of six sites by 0.1. Most hardly moved, and a few by 1 eV or more. Those starts moved HSE06's vertical levels by 0.4 eV, and formation energies in both HSE06 and r²SCAN by 0.2, apart from two sites in Si₃N₄. Where we compared them, HSE06's gaps of such cells lay from about 1.5 eV under measured ones (SiO₂ and AlN) to about 1 over (Nb₂O₅), so whether a level near an edge is in a real film's gap isn't settled.", "check_against_measurements": "In HSE06, eleven vertical levels in amorphous oxides were 0.9 eV from measured absorption, photoemission and detrapping energies (root mean square), which misses our bar of 0.6, though an absorption also has the attraction that these leave out. The error in a change was 1.2 eV, against 2.1 for predicting none. HSE06's thermodynamic levels in two silicate glasses failed against redox potentials in melts: under 80% of pairs were in order, and changes were worse than predicting none. A melt compensates each charge and these cells don't, and the errors follow the defect's charge, by about 1 eV for each unit.", "definitions": "A level is the Fermi level at which two relaxed charges are equal in energy, whatever barrier lies between them. A vertical level keeps the atoms of its first charge, and has no attraction between electron and hole. Each method's edges are its own highest filled and lowest empty levels of the same cell with nothing added. They can be tail states, and they and the film's own traps can lie on the miscoordinated atoms that a fast quench leaves. U is the level at which a charge gains an electron less that at which it loses one. It is given only at sites where every carrier is on or beside the defect, and the spin on the Se changes in both steps with no bond between anions made or broken, so its mean needn't be the difference of the mean levels. A carrier counts as spread if under about half of it lies in a sphere of 15 atoms' volume. So small a cell can't hold a shallow, hydrogen-like state. A state with no unpaired electron is spin-restricted. Each method has its own state of each charge, which is the lowest that it found, except that one with a spread carrier has to be 0.7 eV lower to count, and one with a carrier trapped elsewhere 0.5 eV. Charges that weren't tried can be lower, as the film itself can trap further carriers. A bond is any contact within 0.45 Å of the covalent radii's sum that no third atom bridges at over 80°. Formation energies have the Fermi level at the method's own valence edge, and exchange atoms with trigonal Se and hcp Hf. They leave out what the glass itself gained, where undoing the defect shows a gain. If the Se held all the change, its formal valence would be the charge plus 4. An atom's spin or share is that in its Voronoi cell.", "charges_tried": ["+2", "+1", "0", "−1"], "site": "3 of 6", "place_angstrom": [8.44, 3.49, 8.12], "bonds_of_the_Hf_that_was_there_in_r2scan": "O at 2.02, O at 2.02, O at 2.02, O at 2.10, O at 2.15, O at 2.29 Å", "the_host_cells_atoms_by_number_of_bonds_in_r2scan": {"Hf": {"5": 1, "6": 13, "7": 21, "8": 1}, "O": {"2": 1, "3": 49, "4": 21, "5": 1}}, "structure_before_relaxing_made_from_the_r2scan_host": {"lattice_angstrom": [[10.938, -0.028, -0.03], [-0.025, 11.198, -0.152], [-0.032, -0.155, 10.97]], "positions_angstrom": {"Hf1": [6.68, 6.66, 3.52], "Hf2": [5.98, 1.16, 1.39], "Hf3": [10.53, 9.28, 6.73], "Hf4": [8.79, 0.35, 9.76], "Hf5": [5.12, 8.15, 1.07], "Hf6": [5.06, 5.29, 9.14], "Hf7": [2.03, 9.23, 1.51], "Hf8": [10.78, 1.2, 7.3], "Hf9": [0.88, 11.02, 4.26], "Hf10": [2.1, 4.07, 8.31], "Hf11": [7.64, 8.37, 9.2], "Hf12": [6.44, 10.15, 6.79], "Hf13": [2.28, 2.23, 1.56], "Hf14": [10.41, 8.07, 0.11], "Hf15": [1.04, 5.84, 5.53], "Hf16": [5.57, 2.1, 8.78], "Hf17": [10.15, 6.3, 8.27], "Hf18": [4.31, 5.18, 5.21], "Hf19": [4.87, 4.41, 1.29], "Hf20": [6.79, 6.37, 6.71], "Hf21": [10.22, 4.42, 2.96], "Hf22": [9.7, 7.99, 3.35], "Hf23": [2.2, 5.89, 10.92], "Hf24": [1.15, -0.02, 10.28], "Hf25": [4.48, 10.11, 9.85], "Hf26": [7.17, 3.62, 3.73], "Hf27": [3.73, 8.35, 4.34], "Hf28": [1.99, 2.65, 5.27], "Hf29": [8.8, 1.16, 4.87], "Hf30": [8.14, 5.59, 0.51], "Hf31": [3.17, 10.43, 6.83], "Hf32": [6.45, 10.24, 3.34], "Hf33": [9.12, 10.87, 1.59], "Hf34": [5.0, 1.33, 5.14], "Hf35": [10.64, 3.07, 10.77], "O36": [4.13, 3.11, 4.81], "O37": [10.12, 0.3, 3.44], "O38": [2.72, 10.81, 8.86], "O39": [5.93, 8.7, 10.24], "O40": [3.45, 8.84, 10.97], "O41": [2.77, 8.72, 6.07], "O42": [6.44, 3.84, 8.11], "O43": [6.55, 6.6, 8.76], "O44": [6.88, 2.2, 5.1], "O45": [9.47, 10.98, 6.2], "O46": [2.85, 4.48, 1.15], "O47": [9.28, 4.02, 1.08], "O48": [10.67, 6.25, 3.95], "O49": [9.57, 6.83, 1.56], "O50": [7.49, 10.39, 8.51], "O51": [5.23, 0.78, 10.31], "O52": [7.72, 0.53, 11.42], "O53": [2.3, 9.81, 3.5], "O54": [0.19, 7.32, 6.65], "O55": [2.79, 6.46, 4.64], "O56": [10.61, 10.83, 8.56], "O57": [3.47, 7.97, 2.3], "O58": [5.57, 10.28, 1.34], "O59": [8.95, 9.64, -0.3], "O60": [5.37, 0.91, 7.2], "O61": [8.14, 7.46, 4.57], "O62": [7.1, 8.33, 7.02], "O63": [10.7, 9.17, 4.68], "O64": [1.09, 4.36, 10.06], "O65": [9.1, 3.02, 3.86], "O66": [0.47, 6.8, 9.77], "O67": [8.19, 9.33, 2.62], "O68": [4.89, 10.07, 5.2], "O69": [5.29, 7.09, 5.11], "O70": [1.27, 7.32, 1.15], "O71": [0.41, 4.92, 7.39], "O72": [1.51, 1.97, 10.61], "O73": [8.54, 5.43, 7.22], "O74": [4.37, 6.29, 0.14], "O75": [7.69, 0.67, 2.88], "O76": [10.01, 2.09, 9.04], "O77": [4.01, 3.38, 8.98], "O78": [9.32, 4.5, 9.63], "O79": [0.77, 4.07, 4.46], "O80": [5.13, 5.16, 3.13], "O81": [9.46, 8.28, 8.15], "O82": [4.26, 2.41, 1.27], "O83": [7.54, 1.86, 9.11], "O84": [6.68, 6.8, 1.4], "O85": [0.9, 9.48, -0.3], "O86": [7.26, 10.9, 5.1], "O87": [6.61, 5.03, 5.09], "O88": [9.15, 2.34, 6.62], "O89": [2.61, 4.49, 6.27], "O90": [5.66, 8.41, 3.12], "O91": [1.95, 1.58, 3.46], "O92": [3.05, 0.81, 5.67], "O93": [2.23, 11.33, 0.97], "O94": [5.2, 0.71, 3.31], "O95": [0.23, 1.56, 5.35], "O96": [3.02, 5.78, 8.99], "O97": [1.09, 10.68, 6.47], "O98": [4.92, 5.58, 7.08], "O99": [10.31, 0.84, 0.31], "O100": [0.56, 3.38, 1.78], "O101": [10.72, 9.29, 1.93], "O102": [6.3, 4.62, -0.23], "O103": [8.11, 5.24, 2.87], "O104": [4.79, 9.66, 7.92], "O105": [6.48, 3.09, 1.97], "O106": [8.74, 6.89, 10.13], "O107": [1.59, 2.31, 7.4], "Se108": [8.44, 3.49, 8.12]}}, "gap_in_hse06_ev": 5.76, "gap_in_r2scan_ev": 4.62, "levels": [{"charges": "+2/+1", "above_valence_edge_in_hse06_ev": 2.49, "below_conduction_edge_in_hse06_ev": 3.27, "above_valence_edge_in_r2scan_ev": 1.52, "notes_on_hse06": ["Here the spin changes on the atoms beside the Se, and hardly on the Se itself."]}, {"charges": "+1/0", "above_valence_edge_in_hse06_ev": 0.94, "below_conduction_edge_in_hse06_ev": 4.82, "above_valence_edge_in_r2scan_ev": 0.19, "notes_on_hse06": ["Here the spin changes on the atoms beside the Se, and hardly on the Se itself."]}, {"charges": "0/−1", "above_valence_edge_in_hse06_ev": 4.16, "below_conduction_edge_in_hse06_ev": 1.6, "above_valence_edge_in_r2scan_ev": 3.22}, {"charges": "+2/0", "above_valence_edge_in_hse06_ev": 1.72, "below_conduction_edge_in_hse06_ev": 4.04, "above_valence_edge_in_r2scan_ev": 0.86}], "vertical_levels": [{"from_charge": "+2", "to_charge": "+1", "above_valence_edge_in_hse06_ev": 4.74, "below_conduction_edge_in_hse06_ev": 1.02}, {"from_charge": "+1", "to_charge": "0", "above_valence_edge_in_hse06_ev": 2.63, "below_conduction_edge_in_hse06_ev": 3.13}, {"from_charge": "−1", "to_charge": "0", "above_valence_edge_in_hse06_ev": 1.9, "below_conduction_edge_in_hse06_ev": 3.86}], "gained_by_the_glass_itself_in_hse06_ev": 0.12, "gained_by_the_glass_itself_in_r2scan_ev": 0.08, "states_in_hse06": [{"charge": "+2", "unpaired_electrons": 0, "lowest_of_the_charges_tried_at_fermi_levels": "below 1.72 eV", "formation_energy_in_r2scan_ev": 7.76, "correction_included_in_hse06_ev": -0.03, "bonds_of_the_added_Se": "O at 1.67, O at 1.68, O at 1.69, O at 1.86, O at 1.86 Å", "other_minima": [{"uncorrected_energy_over_this_in_hse06_ev": 0.19, "unpaired_electrons": 0}], "unpaired_electrons_tried_in_either_method": [0], "starts": {"HSE06": 3, "r²SCAN": 12}, "largest_force_ev_per_angstrom": 0.036, "relaxed_positions_of_atoms_that_moved_over_0.15_angstrom": {"Hf6": [4.92, 5.36, 9.14], "Hf13": [2.31, 2.1, 1.65], "Hf16": [5.63, 2.24, 8.89], "Hf30": [8.24, 5.77, 0.71], "Hf35": [10.75, 2.93, 10.82], "O42": [6.68, 3.85, 7.77], "O45": [9.37, 11.14, 6.31], "O47": [9.54, 4.29, 0.95], "O49": [9.45, 7.03, 1.58], "O56": [10.64, 10.67, 8.52], "O60": [5.54, 0.99, 7.26], "O63": [10.59, 9.26, 4.73], "O73": [8.56, 5.26, 7.2], "O76": [10.24, 1.84, 9.17], "O77": [4.06, 3.44, 8.53], "O78": [9.19, 4.24, 9.3], "O83": [7.75, 2.1, 8.95], "O84": [6.54, 6.63, 1.38], "O88": [9.19, 2.74, 6.87], "O100": [0.53, 3.15, 1.85], "O102": [5.79, 4.12, -0.57], "O105": [6.56, 3.16, 1.86], "Se108": [8.33, 3.6, 8.01]}}, {"charge": "+1", "unpaired_electrons": 1, "carriers": "on or beside the defect", "formation_energy_in_r2scan_ev": 9.28, "correction_included_in_hse06_ev": -0.09, "bonds_of_the_added_Se": "O at 1.70, O at 1.73, O at 1.77 Å", "atoms_with_most_spin": [{"atom": "O88", "spin": 0.76, "from_the_added_atom_angstrom": 2.6, "bonds": "Hf at 2.09, Hf at 2.17 Å"}, {"atom": "O95", "spin": 0.13, "from_the_added_atom_angstrom": 4.7, "bonds": "Hf at 2.06, Hf at 2.13, Hf at 2.13, Hf at 2.45 Å"}], "unpaired_electrons_tried_in_either_method": [1], "starts": {"HSE06": 2, "r²SCAN": 16}, "largest_force_ev_per_angstrom": 0.03, "relaxed_positions_of_atoms_that_moved_over_0.15_angstrom": {"Hf6": [4.88, 5.3, 9.13], "Hf10": [1.99, 4.13, 8.19], "Hf13": [2.26, 2.07, 1.65], "Hf16": [5.41, 2.2, 8.9], "Hf17": [10.21, 6.45, 8.1], "Hf19": [4.72, 4.35, 1.29], "Hf23": [2.03, 5.8, 10.92], "Hf30": [8.29, 5.73, 0.65], "Hf35": [10.7, 2.9, 10.86], "O43": [6.41, 6.57, 8.85], "O46": [2.68, 4.39, 1.19], "O47": [9.97, 4.65, 0.99], "O49": [9.35, 7.17, 1.54], "O54": [0.18, 7.43, 6.55], "O64": [0.94, 4.26, 9.95], "O71": [0.4, 5.03, 7.24], "O73": [8.52, 5.66, 7.41], "O77": [3.91, 3.39, 8.45], "O78": [8.48, 4.06, 10.0], "O82": [4.22, 2.36, 1.46], "O83": [7.52, 1.88, 8.96], "O84": [6.54, 6.57, 1.34], "O88": [9.39, 2.49, 6.4], "O100": [0.39, 2.93, 1.89], "O102": [5.52, 3.98, -0.54], "O105": [6.53, 3.17, 1.85], "Se108": [8.16, 3.46, 8.44]}}, {"charge": "0", "unpaired_electrons": 0, "carriers": "on or beside the defect", "lowest_of_the_charges_tried_at_fermi_levels": "above 1.72 eV and below 4.16 eV", "formation_energy_in_r2scan_ev": 9.47, "bonds_of_the_added_Se": "O at 1.73, O at 1.74, O at 1.76 Å", "other_minima": [{"uncorrected_energy_over_this_in_hse06_ev": 0.1, "unpaired_electrons": 0}], "unpaired_electrons_tried_in_either_method": [0, 2], "starts": {"HSE06": 2, "r²SCAN": 20}, "largest_force_ev_per_angstrom": 0.021, "relaxed_positions_of_atoms_that_moved_over_0.15_angstrom": {"Hf6": [4.84, 5.32, 9.09], "Hf10": [1.98, 4.1, 8.18], "Hf16": [5.47, 2.21, 8.83], "Hf17": [10.21, 6.43, 8.11], "Hf19": [4.73, 4.33, 1.24], "Hf21": [10.36, 4.37, 3.0], "Hf23": [1.93, 5.77, 10.95], "Hf30": [8.42, 5.62, 0.66], "Hf35": [10.57, 3.04, 10.91], "O42": [6.67, 3.62, 7.71], "O46": [2.66, 4.35, 1.2], "O47": [10.44, 5.04, 1.07], "O49": [9.3, 7.27, 1.58], "O64": [0.89, 4.26, 9.89], "O67": [8.21, 9.44, 2.72], "O71": [0.39, 5.01, 7.23], "O73": [8.58, 5.69, 7.25], "O74": [4.21, 6.21, 0.16], "O77": [3.93, 3.4, 8.42], "O78": [8.66, 3.73, 10.72], "O79": [0.92, 4.12, 4.36], "O83": [7.57, 1.77, 8.88], "O84": [6.57, 6.5, 1.28], "O88": [8.99, 2.42, 6.75], "O90": [5.75, 8.35, 3.0], "O96": [2.86, 5.75, 9.04], "O100": [0.25, 2.87, 1.91], "O102": [5.57, 4.0, -0.65], "O103": [8.26, 5.14, 2.75], "O106": [8.82, 6.74, 10.03], "Se108": [8.28, 3.2, 8.14]}}, {"charge": "−1", "unpaired_electrons": 1, "carriers": "on or beside the defect", "lowest_of_the_charges_tried_at_fermi_levels": "above 4.16 eV", "formation_energy_in_r2scan_ev": 12.69, "correction_included_in_hse06_ev": 0.24, "bonds_of_the_added_Se": "O at 1.75, O at 1.78 Å", "atoms_with_most_spin": [{"atom": "Se108", "spin": 0.59}, {"atom": "O88", "spin": 0.14, "from_the_added_atom_angstrom": 2.4, "bonds": "Hf at 1.97, Hf at 2.00 Å"}], "unpaired_electrons_tried_in_either_method": [1], "starts": {"HSE06": 2, "r²SCAN": 23}, "largest_force_ev_per_angstrom": 0.017, "relaxed_positions_of_atoms_that_moved_over_0.15_angstrom": {"Hf6": [4.86, 5.29, 9.12], "Hf10": [1.96, 4.09, 8.19], "Hf13": [2.22, 2.1, 1.62], "Hf16": [5.41, 2.2, 8.89], "Hf17": [10.2, 6.42, 8.12], "Hf19": [4.71, 4.33, 1.29], "Hf21": [10.39, 4.35, 3.0], "Hf23": [1.91, 5.75, 10.96], "Hf30": [8.45, 5.64, 0.72], "Hf35": [10.58, 3.02, 10.93], "O42": [6.46, 3.85, 7.95], "O43": [6.41, 6.55, 8.84], "O46": [2.64, 4.35, 1.22], "O47": [10.52, 5.06, 1.08], "O49": [9.35, 7.28, 1.58], "O64": [0.87, 4.26, 9.89], "O67": [8.22, 9.44, 2.73], "O71": [0.38, 5.0, 7.23], "O73": [8.53, 5.69, 7.32], "O74": [4.23, 6.2, 0.2], "O77": [3.89, 3.37, 8.44], "O78": [8.65, 3.66, 10.95], "O79": [0.94, 4.1, 4.37], "O82": [4.19, 2.34, 1.41], "O83": [7.5, 1.9, 8.95], "O84": [6.61, 6.54, 1.31], "O86": [7.15, 11.0, 5.12], "O92": [3.16, 0.86, 5.79], "O96": [2.87, 5.72, 9.08], "O100": [0.28, 2.85, 1.92], "O102": [5.51, 3.96, -0.57], "O103": [8.28, 5.18, 2.79], "O106": [8.82, 6.73, 10.05], "Se108": [8.13, 3.45, 8.3]}}]}